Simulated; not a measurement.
{"formula": "LaSe2", "space_group": "P2_1/c", "property": "point defect", "of": {"defect": "O on Se's site", "site": ["Se", "4e", 0.1344, 0.7418, 0.1253]}, "method": {"name": "r²SCAN+rVV10 supercell at one k-point, searched from several starting structures in PBEsol, corrected for its size, and set against HSE06's band edges", "program": "VASP 6.6.1, with our DFT code for the band edges and the permittivity, and pydefect 0.10.1 for the correction", "known_error": "This sort of defect wasn't checked systematically, but donors' levels deeper than 0.1 eV were 0.4 eV from measured ones on average, and anion vacancies' 0.6 eV; formation energies were 0.5 eV off for Schottky and Frenkel pairs, nearly all in halides, and a like calculation of neutral oxygen vacancies was 0.8 eV off."}, "notes": ["Charges from +2 to −2 were calculated, in a supercell of 48 atoms whose images lie 12.0 Å apart. There, at one mean-value k-point, away from Γ, VASP relaxed 16 defect structures with PBEsol, and then, with r²SCAN+rVV10, the best at each charge that the defect held. A relaxation stops, often at its first step in the second functional, once it is predicted to gain under 4 meV more in the first or 8 meV in the second, and that gain is counted. One that runs out of steps may have up to 50 meV left. The size correction (after Kumagai and Oba) uses a static permittivity of 17 to 41 by axis. Of two sites it is on the one that is lowest at a charge of 0, by 0.45 eV in PBEsol. Its other charges were started only there, and on another site its levels may differ.", "O₂ is taken as no richer than at 1000 K and 1 bar, and all else is at 0 K.", "An electron that might trap itself beside it wasn't sought. Only the nearest neighbours are listed, so longer bonds may be left out."], "caution": "Some of these results are doubtful; see the notes after them.", "structure": {"cell": {"a": 8.585, "b": 4.262, "c": 8.516, "beta": 90.16}, "sites": [["La", "4e", 0.2236, 0.2211, 0.3727], ["Se", "4e", 0.1344, 0.7418, 0.1253], ["Se", "4e", 0.4978, 0.6762, 0.384]], "relaxed_in": "r²SCAN+rVV10", "starting_structure": "a calculated one from the Materials Project"}, "values": {"host_band_gap_eV": 0.68, "stable_charges": [0], "transition_levels": [], "formation_energy_with_fermi_level_at_valence_band_top_eV": {"0": 1.68}, "formation_energy_with_fermi_level_in_mid_gap_eV": 1.68, "growth_for_these_energies": {"favours_the_defect": "most", "chemical_potentials_from_elements_at_0_K_eV": {"O": -2.57, "Se": 0.0}, "in_equilibrium_with": ["elemental Se", "solid La₄O₄Se₃ from the Materials Project"]}}, "ground_state": {"method": "r²SCAN+rVV10", "program": "our DFT code", "energy_above_hull_meV_per_atom": 0, "magnetic_order": "none"}, "notes_on_the_results": {"notes": ["Aligned by the mean electrostatic potential, HSE06's valence-band top lies 0.18 eV below r²SCAN+rVV10's, and its conduction-band bottom 0.05 eV above r²SCAN+rVV10's, whose gap is 0.44 eV with the supercell's settings. Unless it is said below, a deep level stays put while those edges move, so its depth changes by that edge's shift.", "The defect is neutral at every Fermi level, with no level in the gap.", "At a charge of 0, it has 3 La at 2.35 to 2.44 Å, where Se had 5 La at 3.02 to 3.23 Å and 1 Se at 3.66 Å (of which 2 La are now 3.80 to 4.15 Å away and 1 Se is now 3.90 Å away), and lies 0.8 Å off the site.", "Much of the conduction-band bottom lies on La, whose 4f levels r²SCAN+rVV10 misplaces, so the defect's levels are less sure than usual.", "With the Fermi level at the valence-band top, the formation energy is 3.51 eV at a charge of +2. By these runs that charge is never stable, and in a larger cell the defect may not keep it.", "The remaining notes are on the crystal's structure and ground state.", "In r²SCAN+rVV10, a gap as narrow as this crystal's is often half the real one, or less."]}, "run_times": {"this_property": ["Our DFT code, r²SCAN single point, 2 runs (12 atoms): 10 s (36 k-points) and 18 s (108 k-points) on 4 vCPUs (AMD EPYC).", "Our DFT code, r²SCAN single point with band energies (12 atoms, 72 k-points, bands at 147 k-points): 20 s on 16 vCPUs (AMD EPYC).", "Our DFT code, r²SCAN single point with band energies, 3 runs (12 atoms, 72 k-points): from 13 s (bands at 4 k-points) to 19 s (bands at 31 k-points) on 4 vCPUs (AMD EPYC), summing to 49 s.", "Our DFT code, HSE06 single point with band energies (12 atoms, 72 k-points, bands at 2 k-points): 6.6 min on 16 vCPUs (AMD EPYC).", "Our DFT code, r²SCAN DFPT Γ-point phonons, permittivity and Born charges with their ground state (12 atoms, 72 k-points, 270-point k-mesh for the density and further k-points of its own for the field's response): 4.4 min on 16 vCPUs (AMD EPYC).", "pydefect, finite-size charge corrections, 14 runs: 2 s each on 4 vCPUs, summing to 28 s.", "Its runs, timed or not, include those on the perfect crystal, and any on an element, but not those behind its hull of competing phases."]}}